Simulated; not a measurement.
{"formula": "MgCl2·10H2O", "space_group": "C2/m", "property": "refractive index and optical absorption", "method": {"name": "r²SCAN+rVV10 by independent particles, moved to HSE06's gap, without excitons, local fields, phonons or spin–orbit coupling", "program": "dft", "known_error": "In our tests on three crystals of molecules or rare-gas atoms the refractive index was 6 to 9% too high, partly because their relaxed cells are denser than the measured ones."}, "notes": ["The onsets rest on HSE06's gap, which is too narrow in such crystals, and leave out excitons, which lower a real edge and so take back much of that error, or reverse it. In our two tests, that gap lay 0.3 and 0.4 eV above the measured edge of absorption.", "The remaining notes are on the crystal's structure and ground state.", "In a crystal of molecules, the gap in r²SCAN+rVV10 was typically 35 to 45% narrower than by G₀W₀ in our tests."], "structure": {"cell": {"a": 10.521, "b": 7.475, "c": 7.856, "beta": 117.05}, "sites": [["Mg", "2a", 0, 0, 0], ["O", "4h", 0, 0.2428, 0.5], ["O", "4i", 0.0614, 0, 0.7861], ["O", "4i", 0.3903, 0, 0.0843], ["O", "8j", 0.1547, 0.1963, 0.1296], ["H", "4i", 0.3163, 0, 0.126], ["H", "4i", 0.4825, 0, 0.1989], ["H", "8j", 0.0472, 0.1016, 0.7], ["H", "8j", 0.0739, 0.3223, 0.4993], ["H", "8j", 0.1435, 0.3063, 0.0548], ["H", "8j", 0.1825, 0.2379, 0.2588], ["Cl", "4i", 0.296, 0, 0.5585]], "relaxed_in": "r²SCAN+rVV10", "starting_structure": "a calculated one from the Materials Cloud three-dimensional crystals database, as copied in the data set Massive Atomic Diversity"}, "values": {"refractive_index_at_long_wavelengths": 1.53, "electronic_permittivity": 2.34, "refractive_index_at_589_nm": 1.54, "refractive_index_at_589_nm_by_polarisation": {"perpendicular to the bc plane": 1.53, "along c": 1.54, "along b": 1.56}, "birefringence_at_long_wavelengths": 0.032, "birefringence_at_589_nm": 0.033, "abbe_number": 64, "onset_of_direct_absorption_at_1_per_μm_eV": 6.62, "onset_above_band_gap_eV": 0.08, "onset_of_direct_absorption_at_10_per_μm_eV": 7.61, "direct_absorption_at_589_nm_per_μm": 0, "efficiency_of_an_ideal_solar_cell_0.5_μm_thick_by_direct_absorption_percent": 0.0}, "ground_state": {"method": "r²SCAN+rVV10", "program": "dft", "energy_above_hull_meV_per_atom": 1, "magnetic_order": "none"}, "notes_on_the_results": {"notes": ["Every transition is moved up by 0.95 eV, which makes the least direct gap 6.56 eV, as in HSE06. That is also its band gap, to within 0.02 eV.", "The transition across r²SCAN+rVV10's least direct gap, at Γ, is allowed: its Kane energy 2|p|²/m is 1.87 eV, as a mean over polarisations. Another strong transition lies only 0.11 eV higher, and isn't counted.", "Some polarisation reaches 1 per μm at 6.57 eV, and at 6.84 eV all of them do, a spread of 0.28 eV. The first polarisation lies along b and the last along c, 90° apart.", "Up to 14 eV, the mean ε₂, smoothed by 0.1 eV, has peaks of 2.5 at 9.6 eV, 2.7 at 10.3 eV and 2.6 at 12.5 eV."]}, "run_times": {"this_property": ["HSE06 single point with band energies (33 atoms, 18 k-points, bands at 4 k-points): 21 s on 16 vCPUs (AMD EPYC).", "r²SCAN+rVV10 single point with independent-particle optics (33 atoms, 60 k-points, 129 bands, k·p interpolation between the k-points): 26 s on 16 vCPUs (AMD EPYC).", "r²SCAN+rVV10 single point with independent-particle optics (33 atoms, 60 k-points, 1 k-point for the optics, 54 empty bands): 12 s on 16 vCPUs (AMD EPYC).", "Together these used 16 vCPU-minutes."]}}